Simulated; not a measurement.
{"formula": "TiCoRhGe", "space_group": "F-43m", "property": "magnetic moments under pressure", "method": {"name": "r²SCAN, from cells of slightly less and more volume with the shape and atoms relaxed, at 0 K", "program": "dft", "known_error": "In our tests of r²SCAN on three strongly magnetic metals, the net moment's fall with pressure was within 12% of the measured one in two of them, but three times too small in YFe₂, and in 29 crystals whose d ln m/d ln V was 1 or more, another meta-GGA found no magnetic order in half, and typically differed by a factor of two in the rest."}, "notes": ["The remaining notes are on the crystal's structure and ground state.", "r²SCAN puts the magnetic metals Cr, Fe and Co too low in energy beside many of their compounds, so one that has been made can seem unstable, most of all where that element is among its competing phases.", "r²SCAN can give a metal moments that are too large, or that the real one lacks, and can choose the wrong order."], "values": {"log_moment_slope_with_log_volume": 0.24, "hydrostatic_bulk_modulus_GPa": 199}, "structure": {"cell": {"a": 5.991}, "sites": [["Ti", "4a", 0, 0, 0], ["Co", "4c", 0.25, 0.25, 0.25], ["Rh", "4d", 0.75, 0.75, 0.75], ["Ge", "4b", 0.5, 0.5, 0.5]], "relaxed_in": "r²SCAN", "starting_structure": "a calculated one from the Open Quantum Materials Database"}, "ground_state": {"method": "r²SCAN", "program": "dft", "energy_above_hull_meV_per_atom": 34, "magnetic_order": "ferromagnetic"}, "notes_on_the_results": {"notes": ["With 2% less and more volume (steps of 0.02 in ln V), and the shape and atoms relaxed, in the same magnetic order, the pressure changes by +4.18 and −3.80 GPa, which is a bulk modulus of 199 GPa.", "The integral of the spin density's size, which is 0.55 μB per atom, changes by −0.46% when squeezed and by +0.49% when stretched, so d ln m/d ln V is 0.24. The net moment doesn't change."]}, "run_times": {"this_property": ["r²SCAN relaxation in a fixed cell, 3 runs (4 atoms, 16×16×16 k-mesh, spin-polarised, 1 step): 8 to 13 s each on 16 vCPUs (Intel Xeon), summing to 32 s."]}}